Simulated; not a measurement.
{"formula": "CaCoF4", "space_group": "I4_1/a", "property": "dielectric response", "method": {"name": "r²SCAN+U (U = 2.3 eV on Co) finite displacements for the vibrations and the Born charges, by forces and Berry phases, and HSE06 perturbation theory for the electronic permittivity, at 0 K, in its magnetic order", "program": "dft", "known_error": "In our tests of this method on magnetic insulators in which HSE06 gave a value, most of them with a U, the electronic permittivity was typically 5% from the measured one (12 crystals, whose mean errors reached 10%), and the static one typically 7% (15, many measured at room temperature, whose mean errors reached 21%)."}, "notes": ["Perturbation theory here doesn't take r²SCAN with spin, so the electronic permittivity is HSE06's, on the same structure.", "The indices and the reflectance, at normal incidence, hold well below the gap and above the vibrations, and the polarisability is by Clausius and Mossotti's relation. A single permittivity is a mean over directions, and the single index and the reflectance follow from the mean electronic permittivity. The principal indices are listed lowest first, and the birefringence is their spread.", "Tensors have x along a and y in the plane of a and b, and a Born tensor is that of the atom at its site's listed position, with a row for each direction of the field.", "The listed frequencies are harmonic, at Γ and transverse, with each degenerate set given once. Stability away from Γ wasn't calculated.", "The remaining notes are on the crystal's structure and ground state.", "In our tests on five chlorides and bromides, the gap in r²SCAN with a U was up to 1.5 eV too narrow. We have tested no fluoride, whose gap may be several eV too narrow.", "r²SCAN+U can choose the wrong magnetic order, or give one to a crystal that really has none."], "values": {"static_permittivity": 16.5, "electronic_permittivity": 2.26, "ionic_permittivity": 14.2, "refractive_index": 1.5, "principal_refractive_indices": [1.503, 1.504, 1.504], "birefringence": 0.002, "reflectance_below_the_gap": 0.04, "electronic_polarisability_Å3_per_formula_unit": 5.31, "static_permittivity_tensor": [[16.7, 0, 0], [0, 16.7, 0], [0, 0, 16.0]], "electronic_permittivity_tensor": [[2.26, 0, 0], [0, 2.26, 0], [0, 0, 2.26]], "born_charges_e": [{"site": "Ca", "mean": 2.41, "tensor": [[2.41, 0.04, 0], [-0.04, 2.41, 0], [0, 0, 2.39]]}, {"site": "Co", "mean": 2.2, "tensor": [[2.21, -0.03, 0], [0.03, 2.21, 0], [0, 0, 2.17]]}, {"site": "F", "mean": -1.15, "tensor": [[-1.12, -0.19, 0.05], [-0.19, -1.19, 0.17], [0.05, 0.18, -1.14]]}], "infrared_active_frequencies_cm-1": [61, 65, 209, 232, 287, 316, 403, 403], "permittivity_that_each_adds": [3.49, 7.87, 0.3, 0.1, 1.06, 0.72, 0.63, 0.07], "other_optical_frequencies_cm-1": [55, 138, 139, 171, 204, 206, 211, 263, 287, 318, 332, 376, 433, 444, 455, 458], "highest_polar_longitudinal_frequency_cm-1": 524}, "structure": {"origin_choice": 2, "cell": {"a": 5.26, "c": 10.854}, "sites": [["Ca", "4a", 0, 0.25, 0.125], ["Co", "4b", 0, 0.25, 0.625], ["F", "16f", 0.1942, 0.001, 0.2787]], "relaxed_in": "r²SCAN+U (U = 2.3 eV on Co)", "starting_structure": "a calculated one from the Alexandria database"}, "ground_state": {"method": "r²SCAN+U", "program": "dft", "energy_above_hull_meV_per_atom": 25, "magnetic_order": "antiferromagnetic"}, "notes_on_the_results": {"notes": ["Of the 14.2 that the ions add to the mean permittivity, 7.87 comes from the vibration at 65 cm⁻¹ (kinetic energy 82% F and 17% Co) and 3.49 from that at 61 cm⁻¹ (67% F and 31% Co). The polar vibrations' mean frequency, weighted by what each adds and taken over inverse squares, is 71 cm⁻¹.", "The lowest optical vibration's kinetic energy is 54% Co and 42% F, and the highest one's 100% F.", "The structure's symmetry forbids piezoelectricity.", "For comparison, the crystal was relaxed again and calculated wholly in PBEsol, with a U of 3.32 eV on Co. Its volume there is 0.3% smaller. Its gap on the k-mesh is then 3.95 eV. That gives a mean electronic permittivity of 2.52 and a static one of 15.9, with the lowest vibration at 57 cm⁻¹. That relaxation, and any run in PBEsol with phonons or Berry phases, count in this record's times, but not in its values."]}, "run_times": {"this_property": ["r²SCAN+U finite-difference Γ-point phonons with their ground state (12 atoms, 75 k-points, spin-polarised): 9.4 min on 16 vCPUs (AMD EPYC).", "r²SCAN+U single point with Berry-phase polarisation, 3 runs (12 atoms, 5×5×5 k-mesh, spin-polarised): 21 to 34 s each on 4 vCPUs (Intel Xeon), summing to 88 s.", "r²SCAN+U single point with Berry-phase polarisation, 8 runs (12 atoms, 5×5×5 k-mesh, spin-polarised): 9 to 24 s each on 16 vCPUs, summing to 2.4 min.", "HSE06 single point (12 atoms, 16 k-points, spin-polarised): 39 s on 16 vCPUs (Intel Xeon).", "HSE06 DFPT permittivity and Born charges with their ground state (12 atoms, 16 k-points, further k-points of its own for the field's response, spin-polarised): 3.2 min on 16 vCPUs (Intel Xeon).", "PBEsol+U single point, 5 runs (12 atoms, spin-polarised): from 8 s (32 k-points, light settings) to 27 s (245 k-points) on 4 vCPUs (AMD EPYC), summing to 65 s.", "PBEsol+U search for the lowest filling of the orbitals, 2 runs (12 atoms, 16 k-points, spin-polarised, light settings): 6 s each on 4 vCPUs (AMD EPYC).", "PBEsol+U relaxation (12 atoms, 75 k-points, spin-polarised, 5 steps): 19 s on 4 vCPUs (AMD EPYC).", "PBEsol+U single point with band energies (12 atoms, 245 k-points, bands at 82 k-points, spin-polarised): 16 s on 16 vCPUs (AMD EPYC).", "PBEsol+U single point with band energies (12 atoms, 245 k-points, bands at 45 k-points, spin-polarised): 29 s on 4 vCPUs (Intel Xeon).", "PBEsol+U DFPT Γ-point phonons, permittivity and Born charges with their ground state (12 atoms, 75 k-points, further k-points of its own for the field's response, spin-polarised): 83 s on 16 vCPUs (Intel Xeon).", "Together these used 4.9 vCPU-hours."]}}